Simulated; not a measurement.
{"formula": "La2ScIr4Ge3", "space_group": "P-4m2", "property": "Bader charges", "method": {"name": "r²SCAN, with Bader's analysis of the density", "program": "our DFT code", "known_error": "In our tests on over 100 crystals, our DFT code's and VASP's mean charges of an element differed by 0.01 e in the median, and by about 0.3 e at most, in perchlorates, where our DFT code's match a calculation with all the electrons."}, "notes": ["Sites are numbered by element in the order of the structure's list, and are given only where an element's atoms differ by 0.05 e or more.", "A Bader charge is not an oxidation state: in a salt it's usually smaller, and in an alloy it also counts how the atoms share the space.", "Our own script averages the atoms' charges, and gives any maximum of the density on a bond between two like atoms of a non-metal or metalloid to those atoms.", "Electrons between the atoms, as in an electride, count as an atom's unless the density has a maximum there.", "The values leave out spin–orbit coupling."], "values": {"mean_charges_e": {"La": 1.6, "Sc": 1.52, "Ir": -1.24, "Ge": 0.08}, "charges_of_unlike_sites_e": {"Ir1": -0.84, "Ir2": -0.88, "Ir3": -1.62, "Ge1": -0.21, "Ge2": 0.23}, "mean_basin_volumes_Å3": {"La": 20.5, "Sc": 10.7, "Ir": 23.3, "Ge": 15.9}}, "structure": {"cell": {"a": 4.191, "c": 10.948}, "sites": [["La", "2g", 0, 0.5, 0.259], ["Sc", "1a", 0, 0, 0], ["Ir", "1c", 0.5, 0.5, 0.5], ["Ir", "1d", 0, 0, 0.5], ["Ir", "2g", 0, 0.5, 0.8513], ["Ge", "1b", 0.5, 0.5, 0], ["Ge", "2g", 0, 0.5, 0.6227]], "relaxed_in": "r²SCAN", "starting_structure": "a calculated one from the Alexandria database"}, "ground_state": {"method": "r²SCAN", "program": "our DFT code", "energy_above_hull_meV_per_atom": 18, "magnetic_order": "none"}, "run_times": {"this_property": ["Our DFT code, r²SCAN single point with Bader charges (10 atoms, 432 k-points): 34 s on 4 vCPUs (AMD EPYC)."]}}